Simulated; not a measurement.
{"material": "Pd₂Si on GaP(110)", "family": "semiconductors under one contact", "design": {"semiconductor": "GaP", "face": "(110)", "contact": "Pd2Si"}, "name": "Pd₂Si on GaP(110)", "semiconductor": "GaP", "semiconductor_face": "(110)", "contact": "Pd2Si", "contact_structure": "Fe₂P type", "contact_space_group": "P-62m", "spin": "none, so any magnetic order is left out", "terminating_element": null, "segregated_element": null, "method": "Periodic cells of alternating semiconductor and contact, each with two interfaces and its own orientation of the contact, which takes the strain. The learned potential PET-MAD chose each cell's endings and arrangement. Our DFT code then relaxed all but the semiconductor's middle in r²SCAN (PAW, 480 eV). A barrier joins r²SCAN's Fermi level to the bulk's HSE06 band edges through the electrostatic potential in that middle, with spin–orbit coupling in the valence edge. It and the interface energy are means of the cell's two interfaces. The interface energy is against the bulk semiconductor and the strained contact, whose strain energy is the learned potential's, at the chemical potentials given, which are in the middle of any range that is left free, and against the pure element for any added atoms. That with no reservoir has each cell at the potentials that favour it least, of those that the two crystals allow. A relaxation has settled once its forces are under 0.12 eV/Å and the next step promises under 0.03 eV, or once they are under 0.35 eV/Å and two steps have gained under 0.03 eV.", "check_against_measurements": {"summary": "The calculated electron barriers were compared with 84 published values, for cleanly laid metals and a few silicides on 16 semiconductors, and their difference between two semiconductors under one contact was 0.42 eV off (root mean square), or 0.38 eV without two partly finished cases. Diamond, SiC, GaN and ZnO were then set aside, as their barriers had been 0.6 to 1.2 eV off in separate checks of changing the contact, and on the other eleven it was 0.30 eV off, against 0.58 eV for predicting none, with barriers that were 0.16 eV too low on average, and nearly 0.4 eV on ZnS, ZnTe and CdTe. The difference between two contacts on one III–V crystal was worse than predicting none, and so was that between two nitrides or other such compounds on Si or Ge. On Ge, counting a later comparison, six of the seven contacts that were calculated under 0.35 eV measure 0.49 to 0.60. The ordered alloys, InAs, GaSb, AlSb, AlP, BP, BAs, BeTe, CdSe, the polar faces of CdS, compound contacts on any of these but Si and Ge, hole barriers, interface energies and the effect of changing the face are unchecked.", "properties": {"electron barrier": {"bar": "missed, with an error in a change of 0.42 eV, against a bar of 0.40 and 1.50 for predicting no change, once two partly finished cases are counted", "least_change_taken_as_resolved": "0.45 eV"}}, "failed": {"a barrier's change between two contacts on one III–V crystal": "an error in a change of 0.22 eV, against a bar of 0.40 and 0.17 for predicting no change", "a barrier's change between two nitrides or other such compounds on Si or Ge": "an error in a change of 0.36 eV, against a bar of 0.40 and 0.26 for predicting no change"}}, "notes": ["every interface is clean and at 0 K; the search lets the outer 3 to 4 Å of each crystal mix, which for a reactive metal can take up most or all of the contact, as that may be only 11 Å thick", "the search is short and can miss the lowest arrangement, and the barriers have no image lowering or band bending", "the k-mesh is shifted to leave out the zone's centre, so states at a band's very edge aren't sampled; a negative barrier means that the Fermi level lies in the band, and its size is rough", "VASP supplied the band edges' small steps from the k-mesh to the true extrema, and the spin–orbit shift"], "electron_barrier_eV": 1.29, "hole_barrier_eV": 0.94, "hse06_band_gap_eV": 2.23, "interface_energy_J_per_m2": 1.2, "interface_energy_with_no_reservoir_J_per_m2": 1.47, "values_are": "means over the cells", "cells_without_a_result": 0, "barrier_standard_error_eV": 0.1, "barrier_standard_error_is": "from the 0.14 eV by which such a contact's cells usually scatter", "chemical_potentials_against_the_elements_eV": {"Ga": -0.53, "P": -0.53, "Pd": -0.52, "Si": -1.04}, "cells": [{"contact_face": "(10-10)", "contact_strains_percent": [-0.9, -6.4], "area_angstrom2": 105.0, "formula": "Ga63P63Pd77Si34", "electron_barrier_eV": 1.31, "hole_barrier_eV": 0.92, "interface_energy_J_per_m2": 1.18, "rough_electron_barriers_at_the_semiconductors_upper_and_lower_faces_from_the_field_in_its_middle_eV": [1.37, 1.26], "k_mesh": [4, 2, 1], "largest_force_eV_per_angstrom": 0.102, "relaxation_settled": true, "thickest_mixed_layer_angstrom": 0.5, "contact_atoms": 111, "contact_atoms_over_3.6_angstrom_from_the_semiconductors": 77, "structure_from_the_learned_potential": {"lattice_angstrom": [[-7.707, 5.45, 0.0], [-3.854, -10.9, 0.0], [-3.087, -0.083, 39.062]], "species": ["Pd", "Pd", "Pd", "Pd", "Pd", "Pd", "Pd", "Si", "Pd", "Pd", "Si", "Pd", "Pd", "Pd", "Pd", "Si", "Si", "Pd", "Si", "Pd", "Pd", "Pd", "P", "Pd", "Pd", "Ga", "Ga", "P", "Pd", "Pd", "P", "Ga", "P", "P", "Ga", "Ga", "P", "P", "Ga", "P", "Ga", "Ga", "Ga", "Ga", "Ga", "Ga", "P", "Ga", "P", "P", "P", "P", "Ga", "P", "Ga", "P", "Ga", "P", "Ga", "P", "Ga", "P", "Ga", "P", "Ga", "P", "Ga", "P", "Ga", "P", "Ga", "P", "Ga", "P", "Ga", "P", "Ga", "P", "Ga", "P", "Ga", "P", "Ga", "P", "Ga", "P", "Ga", "P", "Ga", "P", "Ga", "P", "Ga", "P", "Ga", "P", "Ga", "P", "Ga", "P", "Ga", "P", "Ga", "P", "Ga", "P", "Ga", "P", "Ga", "P", "Ga", "P", "Ga", "P", "Ga", "P", "Ga", "P", "Ga", "P", "Ga", "P", "P", "P", "P", "P", "P", "Ga", "Ga", "Ga", "Ga", "Ga", "Ga", "P", "Ga", "Ga", "Ga", "P", "P", "P", "Ga", "P", "Ga", "Ga", "P", "P", "Ga", "P", "P", "Ga", "Ga", "P", "Pd", "Si", "Pd", "Pd", "Pd", "Pd", "Si", "Pd", "Pd", "Si", "Pd", "Pd", "Si", "Pd", "Pd", "Pd", "Pd", "Pd", "Pd", "Pd", "Si", "Si", "Si", "Si", "Si", "Pd", "Pd", "Pd", "Pd", "Pd", "Pd", "Pd", "Pd", "Pd", "Pd", "Si", "Si", "Si", "Si", "Si", "Pd", "Pd", "Pd", "Pd", "Pd", "Si", "Si", "Si", "Si", "Si", "Pd", "Pd", "Pd", "Pd", "Pd", "Pd", "Pd", "Pd", "Pd", "Pd", "Pd", "Pd", "Pd", "Pd", "Pd", "Si", "Si", "Si", "Si", "Si", "Pd", "Pd", "Pd", "Pd", "Pd", "Pd", "Pd", "Pd", "Pd", "Pd", "Si", "Si", "Si", "Si", "Si"], "cartesian_positions_angstrom": [[-9.047, -0.259, -15.134], [-8.323, -3.392, -15.117], [-2.909, 0.843, -15.148], [-7.542, -6.552, -15.132], [-2.197, -2.115, -15.046], [-7.76, 1.854, -13.966], [-6.19, -4.721, -13.614], [-4.086, 2.483, -13.647], [-6.967, -1.647, -13.571], [-5.54, -8.063, -13.701], [-2.403, -4.014, -13.583], [-3.659, -5.99, -13.563], [-10.652, -3.821, -13.558], [-5.33, 0.525, -13.482], [-6.054, 3.976, -13.466], [-9.323, -1.887, -13.404], [-8.537, -5.001, -13.36], [-0.995, -0.317, -13.315], [-3.324, -0.718, -13.239], [-4.428, -2.755, -13.185], [-7.38, -6.697, -11.981], [-8.754, 0.147, -11.944], [-5.11, -6.344, -11.789], [-2.051, -2.451, -11.759], [-3.296, 1.138, -11.664], [-6.454, 1.794, -11.694], [-4.611, -9.212, -11.601], [-7.604, 3.895, -11.571], [-2.946, -7.416, -11.318], [-9.84, -5.218, -11.22], [-5.325, -2.403, -11.039], [-7.634, -1.886, -11.004], [-9.223, -3.354, -9.944], [-2.034, -3.95, -9.825], [-7.661, -5.376, -9.852], [-4.219, -0.437, -9.845], [-5.665, -4.011, -9.56], [-1.963, 1.136, -9.621], [-3.81, -5.489, -9.667], [-5.818, 1.29, -9.514], [-7.819, 5.139, -9.53], [-7.856, 0.18, -9.421], [-5.796, -8.182, -7.806], [-1.967, -2.777, -7.735], [-9.614, -2.682, -7.705], [-5.696, 2.751, -7.683], [-7.679, -6.73, -7.826], [-5.763, -2.697, -7.604], [-3.866, -6.832, -7.725], [-3.845, -1.366, -7.697], [-7.707, -1.323, -7.626], [-7.689, 3.98, -7.578], [-3.828, 0.009, -5.777], [-5.79, -4.109, -5.747], [-7.703, -5.471, -5.804], [-5.742, 1.374, -5.77], [-0.012, 0.022, -5.754], [-1.944, -4.106, -5.782], [-3.868, -5.474, -5.786], [-5.782, -9.505, -5.818], [-7.691, 0.047, -5.732], [-9.63, -4.1, -5.816], [-5.781, -8.175, -3.854], [-3.854, -1.362, -3.854], [-5.781, -2.725, -3.854], [-7.708, -6.812, -3.854], [-9.634, -2.725, -3.854], [-7.708, 4.088, -3.854], [-1.927, -2.725, -3.854], [-3.854, -6.812, -3.854], [-5.781, 2.725, -3.854], [-7.708, -1.362, -3.854], [-3.854, -5.45, -1.927], [-5.781, -9.538, -1.927], [-3.854, 0.0, -1.927], [-5.781, -4.088, -1.927], [-7.708, 0.0, -1.927], [-9.634, -4.088, -1.927], [-3.854, -10.9, -1.927], [-1.927, -4.088, -1.927], [-7.708, -5.45, -1.927], [-5.781, 1.362, -1.927], [-1.927, -2.725, 0.0], [-3.854, -6.812, 0.0], [-5.781, -8.175, 0.0], [-3.854, -1.362, 0.0], [-5.781, 2.725, 0.0], [-7.708, -1.362, 0.0], [-9.634, -2.725, 0.0], [-7.708, 4.088, 0.0], [-5.781, -2.725, 0.0], [-7.708, -6.812, 0.0], [-3.854, -10.9, 1.927], [-1.927, -4.088, 1.927], [-3.854, -5.45, 1.927], [-5.781, -9.538, 1.927], [-7.708, -5.45, 1.927], [-5.781, 1.362, 1.927], [-7.708, 0.0, 1.927], [-9.634, -4.088, 1.927], [-3.854, 0.0, 1.927], [-5.781, -4.088, 1.927], [-9.634, -2.725, 3.854], [-7.708, 4.088, 3.854], [-1.927, -2.725, 3.854], [-3.854, -6.812, 3.854], [-5.781, -2.725, 3.854], [-7.708, -6.812, 3.854], [-5.781, 2.725, 3.854], [-7.708, -1.362, 3.854], [-5.781, -8.175, 3.854], [-3.854, -1.362, 3.854], [-7.71, -0.007, 5.783], [-9.643, -4.072, 5.801], [-3.85, -10.897, 5.772], [-1.931, -4.096, 5.779], [-3.86, -0.005, 5.779], [-5.782, -4.097, 5.784], [-7.718, -5.44, 5.776], [-5.783, 1.352, 5.77], [-3.856, -5.461, 5.803], [-5.783, -9.548, 5.753], [-7.699, 4.061, 7.678], [-3.88, -1.383, 7.698], [-7.706, -1.386, 7.707], [-7.707, -6.8, 7.7], [-3.875, -6.794, 7.774], [-5.79, -8.159, 7.646], [-5.763, 2.724, 7.679], [-1.948, -2.718, 7.689], [-9.652, -2.71, 7.746], [-5.783, -2.76, 7.726], [-7.696, 5.464, 9.558], [-1.935, 1.279, 9.476], [-7.722, 0.023, 9.586], [-3.861, -0.044, 9.642], [-7.705, -5.447, 9.644], [-1.956, -4.104, 9.601], [-9.612, -4.088, 9.671], [-5.773, 1.363, 9.619], [-3.896, -5.436, 9.752], [-5.818, -4.052, 9.712], [-5.801, -8.331, 11.365], [-5.754, 2.83, 11.486], [-7.749, 4.138, 11.514], [-7.622, -6.83, 11.548], [-2.0, -2.841, 11.555], [-3.833, -6.956, 11.611], [-3.87, -1.296, 11.654], [-5.819, -2.595, 11.589], [-9.566, -2.869, 11.715], [-7.801, -1.016, 11.715], [-5.968, 0.485, 12.542], [-0.073, 0.138, 13.356], [-8.654, 0.631, 13.301], [-7.641, -2.496, 13.554], [-2.059, 1.415, 13.559], [-6.956, -6.014, 13.631], [-4.953, -7.348, 13.752], [-9.399, -4.624, 13.67], [-1.274, -1.932, 13.786], [-5.817, -3.986, 13.734], [-3.439, -3.629, 13.722], [-3.75, -0.641, 13.912], [-6.988, 2.139, 13.973], [-2.637, -6.884, 13.894], [-4.643, 2.622, 13.989], [-6.75, 4.252, 15.214], [-3.762, -9.025, 15.232], [-5.929, 0.523, 15.364], [-4.705, -5.495, 15.307], [-5.358, -2.333, 15.418], [-2.357, -4.973, 15.525], [-9.216, -3.023, 15.552], [-3.669, 1.102, 15.689], [-2.938, -2.167, 15.694], [-8.341, -6.424, 15.642], [-7.231, -4.296, 15.887], [-8.157, -0.926, 15.83], [-6.236, -7.714, 15.916], [-1.6, -0.118, 16.018], [-8.268, 2.047, 16.1], [-5.549, 2.627, 17.279], [-4.517, -0.656, 17.432], [-9.981, -4.874, 17.272], [-3.879, -3.903, 17.37], [-3.135, -7.036, 17.125], [-7.533, 4.031, 17.611], [-6.758, 0.468, 17.629], [-4.496, -9.089, 17.564], [-6.021, -2.58, 17.682], [-5.258, -5.949, 17.693], [-2.082, -1.943, 18.03], [-9.086, 0.327, 18.115], [-2.952, 1.517, 18.024], [-8.353, -2.747, 17.96], [-7.591, -6.277, 17.942], [-2.518, -3.634, 19.678], [-9.409, -1.405, 19.734], [-3.302, -0.351, 19.57], [-8.75, -4.614, 19.474], [-4.129, 2.986, 19.69], [-6.112, 4.294, 19.584], [-5.347, 1.017, 19.602], [-10.803, -3.238, 19.503], [-4.543, -2.364, 19.673], [-3.781, -5.595, 19.68], [-7.839, 2.254, 19.7], [-7.048, -1.058, 19.727], [-0.926, 0.087, 19.544], [-6.35, -4.334, 19.421], [-5.642, -7.514, 19.686], [-2.153, -1.814, 21.203], [-9.06, 0.384, 21.298], [-2.944, 1.392, 21.187], [-8.257, -3.044, 21.231], [-7.597, -6.038, 21.234], [-7.536, 3.915, 21.584], [-6.756, 0.708, 21.603], [-4.521, -9.014, 21.525], [-5.98, -2.654, 21.637], [-5.231, -5.903, 21.62], [-3.857, -3.855, 22.016], [-2.966, -7.173, 21.943], [-4.66, -0.61, 21.85], [-10.204, -4.882, 21.794], [-5.359, 2.719, 21.966], [-8.51, 2.226, 23.284], [-7.832, -1.234, 23.339], [-1.492, 0.0, 23.151], [-6.879, -4.321, 23.328], [-6.253, -7.694, 23.184], [-2.968, -1.835, 23.531], [-2.123, -5.344, 23.594], [-3.677, 1.113, 23.568], [-9.083, -3.236, 23.606], [-8.308, -6.32, 23.548]]}, "structure_relaxed_in_r2scan": {"lattice_angstrom": [[-7.707, 5.45, 0.0], [-3.854, -10.9, 0.0], [-3.083, -0.031, 39.066]], "species": ["Pd", "Pd", "Pd", "Pd", "Pd", "Pd", "Pd", "Si", "Pd", "Pd", "Si", "Pd", "Pd", "Pd", "Pd", "Si", "Si", "Pd", "Si", "Pd", "Pd", "Pd", "P", "Pd", "Pd", "Ga", "Ga", "P", "Pd", "Pd", "P", "Ga", "P", "P", "Ga", "Ga", "P", "P", "Ga", "P", "Ga", "Ga", "Ga", "Ga", "Ga", "Ga", "P", "Ga", "P", "P", "P", "P", "Ga", "P", "Ga", "P", "Ga", "P", "Ga", "P", "Ga", "P", "Ga", "P", "Ga", "P", "Ga", "P", "Ga", "P", "Ga", "P", "Ga", "P", "Ga", "P", "Ga", "P", "Ga", "P", "Ga", "P", "Ga", "P", "Ga", "P", "Ga", "P", "Ga", "P", "Ga", "P", "Ga", "P", "Ga", "P", "Ga", "P", "Ga", "P", "Ga", "P", "Ga", "P", "Ga", "P", "Ga", "P", "Ga", "P", "Ga", "P", "Ga", "P", "Ga", "P", "Ga", "P", "Ga", "P", "Ga", "P", "P", "P", "P", "P", "P", "Ga", "Ga", "Ga", "Ga", "Ga", "Ga", "P", "Ga", "Ga", "Ga", "P", "P", "P", "Ga", "P", "Ga", "Ga", "P", "P", "Ga", "P", "P", "Ga", "Ga", "P", "Pd", "Si", "Pd", "Pd", "Pd", "Pd", "Si", "Pd", "Pd", "Si", "Pd", "Pd", "Si", "Pd", "Pd", "Pd", "Pd", "Pd", "Pd", "Pd", "Si", "Si", "Si", "Si", "Si", "Pd", "Pd", "Pd", "Pd", "Pd", "Pd", "Pd", "Pd", "Pd", "Pd", "Si", "Si", "Si", "Si", "Si", "Pd", "Pd", "Pd", "Pd", "Pd", "Si", "Si", "Si", "Si", "Si", "Pd", "Pd", "Pd", "Pd", "Pd", "Pd", "Pd", "Pd", "Pd", "Pd", "Pd", "Pd", "Pd", "Pd", "Pd", "Si", "Si", "Si", "Si", "Si", "Pd", "Pd", "Pd", "Pd", "Pd", "Pd", "Pd", "Pd", "Pd", "Pd", "Si", "Si", "Si", "Si", "Si"], "cartesian_positions_angstrom": [[-9.013, -0.296, -15.134], [-8.331, -3.37, -15.093], [-2.892, 0.801, -15.121], [-7.502, -6.601, -15.135], [-2.163, -2.115, -14.994], [-7.698, 1.811, -14.038], [-6.198, -4.695, -13.672], [-4.074, 2.445, -13.628], [-6.944, -1.663, -13.536], [-5.516, -8.108, -13.73], [-2.352, -4.058, -13.617], [-3.676, -5.988, -13.519], [-10.63, -3.842, -13.506], [-5.295, 0.469, -13.475], [-6.041, 3.925, -13.436], [-9.317, -1.876, -13.398], [-8.526, -5.057, -13.418], [-0.979, -0.293, -13.264], [-3.286, -0.753, -13.14], [-4.376, -2.791, -13.233], [-7.324, -6.728, -12.027], [-8.722, 0.151, -11.964], [-5.072, -6.427, -11.708], [-1.984, -2.511, -11.792], [-3.306, 1.122, -11.637], [-6.486, 1.784, -11.726], [-4.629, -9.119, -11.562], [-7.576, 3.922, -11.545], [-2.87, -7.395, -11.299], [-9.735, -5.276, -11.208], [-5.384, -2.456, -11.066], [-7.687, -1.913, -10.973], [-9.239, -3.401, -9.922], [-2.049, -3.958, -9.802], [-7.592, -5.484, -9.86], [-4.297, -0.458, -9.907], [-5.683, -4.042, -9.55], [-1.93, 1.107, -9.607], [-3.818, -5.501, -9.644], [-5.869, 1.3, -9.529], [-7.781, 5.16, -9.531], [-7.878, 0.15, -9.44], [-5.786, -8.214, -7.797], [-1.981, -2.743, -7.748], [-9.632, -2.706, -7.698], [-5.713, 2.736, -7.684], [-7.676, -6.772, -7.811], [-5.774, -2.702, -7.616], [-3.873, -6.837, -7.706], [-3.868, -1.343, -7.728], [-7.726, -1.34, -7.624], [-7.687, 3.992, -7.58], [-3.844, 0.004, -5.787], [-5.795, -4.107, -5.749], [-7.706, -5.479, -5.812], [-5.754, 1.37, -5.767], [-0.018, 0.021, -5.75], [-1.951, -4.088, -5.795], [-3.868, -5.466, -5.783], [-5.79, -9.518, -5.805], [-7.706, 0.046, -5.744], [-9.634, -4.107, -5.804], [-5.781, -8.175, -3.854], [-3.854, -1.362, -3.854], [-5.781, -2.725, -3.854], [-7.708, -6.812, -3.854], [-9.634, -2.725, -3.854], [-7.708, 4.088, -3.854], [-1.927, -2.725, -3.854], [-3.854, -6.812, -3.854], [-5.781, 2.725, -3.854], [-7.708, -1.362, -3.854], [-3.854, -5.45, -1.927], [-5.781, -9.538, -1.927], [-3.854, 0.0, -1.927], [-5.781, -4.088, -1.927], [-7.708, 0.0, -1.927], [-9.634, -4.088, -1.927], [-3.854, -10.9, -1.927], [-1.927, -4.088, -1.927], [-7.708, -5.45, -1.927], [-5.781, 1.362, -1.927], [-1.927, -2.725, 0.0], [-3.854, -6.812, 0.0], [-5.781, -8.175, 0.0], [-3.854, -1.362, 0.0], [-5.781, 2.725, 0.0], [-7.708, -1.362, 0.0], [-9.634, -2.725, 0.0], [-7.708, 4.088, 0.0], [-5.781, -2.725, 0.0], [-7.708, -6.812, 0.0], [-3.854, -10.9, 1.927], [-1.927, -4.088, 1.927], [-3.854, -5.45, 1.927], [-5.781, -9.538, 1.927], [-7.708, -5.45, 1.927], [-5.781, 1.362, 1.927], [-7.708, 0.0, 1.927], [-9.634, -4.088, 1.927], [-3.854, 0.0, 1.927], [-5.781, -4.088, 1.927], [-9.634, -2.725, 3.854], [-7.708, 4.088, 3.854], [-1.927, -2.725, 3.854], [-3.854, -6.812, 3.854], [-5.781, -2.725, 3.854], [-7.708, -6.812, 3.854], [-5.781, 2.725, 3.854], [-7.708, -1.362, 3.854], [-5.781, -8.175, 3.854], [-3.854, -1.362, 3.854], [-7.71, -0.008, 5.787], [-9.645, -4.073, 5.801], [-3.849, -10.903, 5.779], [-1.928, -4.092, 5.782], [-3.858, -0.007, 5.778], [-5.786, -4.099, 5.783], [-7.721, -5.443, 5.777], [-5.78, 1.351, 5.772], [-3.854, -5.459, 5.801], [-5.78, -9.548, 5.754], [-7.693, 4.06, 7.691], [-3.88, -1.386, 7.69], [-7.71, -1.383, 7.715], [-7.705, -6.807, 7.697], [-3.869, -6.792, 7.765], [-5.785, -8.159, 7.65], [-5.762, 2.715, 7.691], [-1.943, -2.719, 7.703], [-9.652, -2.715, 7.752], [-5.787, -2.756, 7.724], [-7.697, 5.454, 9.58], [-1.943, 1.253, 9.454], [-7.726, 0.019, 9.598], [-3.885, -0.04, 9.622], [-7.696, -5.451, 9.632], [-1.946, -4.089, 9.625], [-9.605, -4.095, 9.68], [-5.785, 1.372, 9.645], [-3.888, -5.434, 9.742], [-5.814, -4.048, 9.71], [-5.796, -8.378, 11.351], [-5.72, 2.864, 11.516], [-7.716, 4.182, 11.57], [-7.567, -6.837, 11.522], [-2.011, -2.871, 11.62], [-3.842, -7.004, 11.541], [-3.869, -1.3, 11.615], [-5.827, -2.576, 11.588], [-9.607, -2.949, 11.763], [-7.717, -0.921, 11.769], [-5.921, 0.59, 12.581], [-0.065, 0.191, 13.416], [-8.633, 0.689, 13.352], [-7.624, -2.495, 13.496], [-2.043, 1.478, 13.596], [-6.924, -5.952, 13.607], [-4.907, -7.276, 13.659], [-9.377, -4.608, 13.749], [-1.247, -1.885, 13.782], [-5.769, -3.946, 13.797], [-3.402, -3.561, 13.871], [-3.717, -0.587, 13.889], [-6.938, 2.178, 14.027], [-2.531, -6.904, 13.92], [-4.581, 2.674, 14.025], [-6.711, 4.257, 15.247], [-3.745, -8.947, 15.264], [-5.855, 0.592, 15.406], [-4.639, -5.532, 15.298], [-5.369, -2.237, 15.436], [-2.309, -4.998, 15.557], [-9.181, -2.977, 15.58], [-3.589, 1.128, 15.688], [-2.958, -2.026, 15.736], [-8.303, -6.387, 15.627], [-7.195, -4.263, 15.875], [-8.078, -0.895, 15.855], [-6.219, -7.666, 15.938], [-1.497, -0.094, 16.046], [-8.253, 2.077, 16.104], [-5.612, 2.654, 17.394], [-4.542, -0.616, 17.485], [-10.029, -4.846, 17.302], [-3.908, -3.856, 17.345], [-3.157, -7.021, 17.223], [-7.548, 4.059, 17.637], [-6.765, 0.514, 17.642], [-4.494, -9.076, 17.58], [-6.033, -2.534, 17.687], [-5.279, -5.906, 17.682], [-2.095, -1.919, 18.047], [-9.108, 0.39, 18.106], [-2.941, 1.529, 18.035], [-8.356, -2.754, 17.948], [-7.612, -6.248, 17.934], [-2.525, -3.594, 19.702], [-9.461, -1.382, 19.686], [-3.299, -0.324, 19.61], [-8.75, -4.59, 19.488], [-4.17, 2.999, 19.672], [-6.136, 4.359, 19.625], [-5.347, 0.996, 19.656], [-10.818, -3.255, 19.546], [-4.568, -2.323, 19.708], [-3.814, -5.523, 19.69], [-7.832, 2.287, 19.735], [-7.102, -1.022, 19.676], [-0.958, 0.114, 19.576], [-6.366, -4.293, 19.364], [-5.661, -7.461, 19.689], [-2.14, -1.811, 21.228], [-9.058, 0.401, 21.295], [-2.934, 1.461, 21.21], [-8.241, -3.01, 21.219], [-7.59, -6.029, 21.235], [-7.545, 3.976, 21.611], [-6.748, 0.664, 21.634], [-4.521, -8.984, 21.576], [-5.993, -2.54, 21.681], [-5.227, -5.903, 21.637], [-3.906, -3.817, 22.034], [-2.972, -7.143, 21.91], [-4.583, -0.567, 21.91], [-10.194, -4.823, 21.849], [-5.426, 2.723, 21.93], [-8.472, 2.247, 23.301], [-7.77, -1.216, 23.321], [-1.468, 0.036, 23.185], [-6.82, -4.299, 23.304], [-6.265, -7.646, 23.235], [-2.931, -1.799, 23.544], [-2.073, -5.367, 23.596], [-3.664, 1.16, 23.6], [-9.068, -3.171, 23.597], [-8.279, -6.27, 23.564]]}}, {"contact_face": "(10-10)", "contact_strains_percent": [-0.9, -6.4], "area_angstrom2": 105.0, "formula": "Ga65P65Pd83Si39", "electron_barrier_eV": 1.27, "hole_barrier_eV": 0.97, "interface_energy_J_per_m2": 1.22, "rough_electron_barriers_at_the_semiconductors_upper_and_lower_faces_from_the_field_in_its_middle_eV": [1.21, 1.33], "k_mesh": [4, 2, 1], "largest_force_eV_per_angstrom": 0.063, "relaxation_settled": true, "thickest_mixed_layer_angstrom": 0.0, "contact_atoms": 122, "contact_atoms_over_3.6_angstrom_from_the_semiconductors": 89, "structure_from_the_learned_potential": {"lattice_angstrom": [[-7.707, 5.45, 0.0], [-3.854, -10.9, 0.0], [-1.503, 7.501, 41.293]], "species": ["Pd", "Si", "Pd", "Pd", "Pd", "Pd", "Pd", "Pd", "Pd", "Pd", "Si", "Si", "Si", "Si", "Pd", "Pd", "Si", "Pd", "Pd", "Si", "Pd", "Pd", "Si", "Si", "Pd", "Pd", "Si", "Pd", "Pd", "Pd", "Pd", "Pd", "Ga", "Ga", "P", "P", "P", "Ga", "P", "Ga", "Ga", "P", "P", "P", "P", "P", "Ga", "Ga", "Ga", "P", "Ga", "Ga", "Ga", "Ga", "Ga", "Ga", "Ga", "P", "P", "P", "P", "P", "Ga", "P", "Ga", "P", "Ga", "P", "Ga", "P", "Ga", "P", "Ga", "P", "Ga", "P", "Ga", "P", "Ga", "P", "Ga", "P", "Ga", "P", "Ga", "P", "Ga", "P", "Ga", "P", "Ga", "P", "Ga", "P", "Ga", "P", "Ga", "P", "Ga", "P", "Ga", "P", "Ga", "P", "Ga", "P", "Ga", "P", "Ga", "P", "Ga", "P", "Ga", "P", "Ga", "P", "Ga", "P", "Ga", "P", "Ga", "P", "Ga", "P", "Ga", "P", "Ga", "P", "Ga", "P", "Ga", "P", "P", "P", "P", "P", "P", "Ga", "Ga", "Ga", "Ga", "Ga", "Ga", "Ga", "Ga", "Ga", "P", "P", "P", "Ga", "P", "P", "Ga", "P", "P", "P", "Ga", "Ga", "Ga", "P", "P", "Ga", "Pd", "Si", "Pd", "Pd", "Si", "Pd", "Pd", "Pd", "Pd", "Pd", "Pd", "Pd", "Si", "Si", "Pd", "Pd", "Pd", "Pd", "Pd", "Pd", "Si", "Si", "Si", "Si", "Si", "Pd", "Pd", "Pd", "Pd", "Pd", "Pd", "Pd", "Pd", "Pd", "Pd", "Si", "Si", "Si", "Si", "Si", "Pd", "Pd", "Pd", "Pd", "Pd", "Pd", "Pd", "Pd", "Pd", "Pd", "Si", "Si", "Si", "Si", "Si", "Pd", "Pd", "Pd", "Pd", "Pd", "Pd", "Pd", "Pd", "Pd", "Pd", "Si", "Si", "Si", "Si", "Si", "Pd", "Pd", "Pd", "Pd", "Pd", "Pd", "Pd", "Pd", "Pd", "Pd", "Si", "Si", "Si", "Si", "Si", "Pd", "Pd", "Pd", "Pd", "Pd"], "cartesian_positions_angstrom": [[-6.149, -4.433, -15.86], [-3.077, -7.214, -16.087], [-2.656, -2.015, -15.897], [-7.832, 2.198, -15.969], [-8.02, -6.457, -15.803], [-3.417, 1.309, -15.902], [-8.693, -3.114, -15.912], [-0.832, -0.015, -15.744], [-5.431, -7.566, -15.937], [-9.372, -0.027, -15.776], [-5.509, 2.521, -15.914], [-3.714, -4.112, -15.773], [-10.01, -5.091, -15.661], [-4.61, -0.719, -15.58], [-6.886, -1.122, -15.385], [-11.078, -3.305, -14.395], [-6.436, -6.175, -14.061], [-6.444, 3.854, -14.097], [-4.803, -2.672, -14.054], [-5.669, -9.275, -14.124], [-4.077, -5.871, -14.023], [-5.714, 1.02, -14.016], [-1.123, -1.762, -13.972], [-7.163, -3.069, -13.954], [-2.142, -3.81, -13.64], [-3.123, -0.343, -13.633], [-7.892, 0.379, -13.547], [-7.559, -8.161, -13.236], [-9.081, -1.74, -13.308], [-8.806, -4.749, -13.47], [-0.422, 0.261, -12.71], [-6.155, -4.619, -12.334], [-10.245, -3.402, -11.796], [-5.816, 2.421, -11.785], [-3.854, -6.748, -11.793], [-7.588, -0.936, -11.661], [-7.91, -6.278, -11.882], [-5.66, -2.264, -11.563], [-3.621, -1.24, -11.534], [-5.515, -8.447, -11.643], [-1.916, -2.852, -11.375], [-7.639, 3.876, -11.368], [-5.761, -4.014, -9.781], [-5.73, 1.376, -9.635], [-9.648, -4.085, -9.616], [-1.864, 1.353, -9.581], [-3.871, -5.495, -9.747], [-3.8, 0.043, -9.594], [-7.714, 0.071, -9.563], [-1.969, -4.156, -9.49], [-7.654, 5.389, -9.543], [-7.699, -5.388, -9.643], [-5.757, 2.744, -7.713], [-5.76, -2.72, -7.742], [-9.656, -2.686, -7.723], [-5.764, -8.163, -7.691], [-1.945, -2.734, -7.63], [-7.692, -1.376, -7.715], [-7.686, -6.797, -7.739], [-3.875, -6.788, -7.745], [-3.844, -1.355, -7.691], [-7.711, 4.045, -7.631], [-3.852, 0.003, -5.768], [-5.779, -4.085, -5.803], [-7.708, -5.443, -5.792], [-5.767, 1.366, -5.787], [0.007, 0.009, -5.759], [-1.924, -4.115, -5.742], [-3.859, -5.455, -5.791], [-5.78, -9.536, -5.774], [-7.689, -0.005, -5.782], [-9.634, -4.072, -5.796], [-5.781, -8.175, -3.854], [-3.854, -1.362, -3.854], [-5.781, -2.725, -3.854], [-7.708, -6.812, -3.854], [-9.634, -2.725, -3.854], [-7.708, 4.088, -3.854], [-1.927, -2.725, -3.854], [-3.854, -6.812, -3.854], [-5.781, 2.725, -3.854], [-7.708, -1.362, -3.854], [-3.854, -5.45, -1.927], [-5.781, -9.538, -1.927], [-3.854, 0.0, -1.927], [-5.781, -4.088, -1.927], [-7.708, 0.0, -1.927], [-9.634, -4.088, -1.927], [-3.854, -10.9, -1.927], [-1.927, -4.088, -1.927], [-7.708, -5.45, -1.927], [-5.781, 1.362, -1.927], [-1.927, -2.725, 0.0], [-3.854, -6.812, 0.0], [-5.781, -8.175, 0.0], [-3.854, -1.362, 0.0], [-5.781, 2.725, 0.0], [-7.708, -1.362, 0.0], [-9.634, -2.725, 0.0], [-7.708, 4.088, 0.0], [-5.781, -2.725, 0.0], [-7.708, -6.812, 0.0], [-3.854, -10.9, 1.927], [-1.927, -4.088, 1.927], [-3.854, -5.45, 1.927], [-5.781, -9.538, 1.927], [-7.708, -5.45, 1.927], [-5.781, 1.362, 1.927], [-7.708, 0.0, 1.927], [-9.634, -4.088, 1.927], [-3.854, 0.0, 1.927], [-5.781, -4.088, 1.927], [-9.634, -2.725, 3.854], [-7.708, 4.088, 3.854], [-1.927, -2.725, 3.854], [-3.854, -6.812, 3.854], [-5.781, -2.725, 3.854], [-7.708, -6.812, 3.854], [-5.781, 2.725, 3.854], [-7.708, -1.362, 3.854], [-5.781, -8.175, 3.854], [-3.854, -1.362, 3.854], [-7.706, -0.004, 5.778], [-9.635, -4.103, 5.767], [-3.856, -10.905, 5.783], [-1.927, -4.09, 5.773], [-3.874, 0.0, 5.769], [-5.784, -4.095, 5.789], [-7.709, -5.453, 5.784], [-5.79, 1.37, 5.803], [-3.849, -5.447, 5.766], [-5.786, -9.552, 5.766], [-3.831, -6.822, 7.682], [-3.888, -1.371, 7.689], [-7.717, -6.835, 7.712], [-7.715, 4.072, 7.721], [-7.713, -1.367, 7.712], [-5.776, -8.139, 7.64], [-1.947, -2.701, 7.672], [-9.616, -2.751, 7.684], [-5.809, -2.749, 7.727], [-5.792, 2.715, 7.753], [-3.885, 0.059, 9.554], [-3.857, -5.409, 9.564], [-7.764, 5.443, 9.625], [-7.702, 0.016, 9.626], [-1.953, 1.389, 9.531], [-1.924, -4.072, 9.582], [-9.584, -4.211, 9.597], [-7.642, -5.617, 9.728], [-5.802, -4.133, 9.663], [-5.806, 1.404, 9.716], [-9.587, -2.686, 11.332], [-3.854, -6.852, 11.398], [-3.965, -1.298, 11.457], [-7.606, -1.318, 11.575], [-1.998, -2.883, 11.593], [-5.796, -2.807, 11.61], [-5.563, -8.544, 11.63], [-0.702, -0.844, 11.83], [-7.763, -6.883, 11.828], [-5.793, 2.306, 11.96], [-10.016, -5.884, 11.993], [-4.64, 0.167, 13.223], [-7.024, 0.176, 13.334], [-3.478, 2.202, 13.411], [-3.037, -6.253, 13.477], [-4.567, -9.992, 13.471], [-7.64, 3.047, 13.464], [-5.41, -6.744, 13.552], [-2.588, -1.154, 13.584], [-8.709, -2.08, 13.633], [-1.956, -4.223, 13.664], [-7.933, -5.614, 13.718], [-9.872, -4.14, 13.69], [-4.009, -3.085, 13.863], [-6.27, -3.479, 14.021], [-5.687, 1.698, 15.147], [-5.049, -1.235, 15.123], [-3.43, -8.0, 15.148], [-10.385, -5.944, 15.168], [-4.161, -5.004, 15.269], [-5.794, -8.251, 15.478], [-8.018, 1.596, 15.526], [-1.083, -0.919, 15.575], [-6.457, -5.405, 15.616], [-7.266, -1.815, 15.612], [-3.076, 0.565, 15.757], [-8.583, -3.903, 15.819], [-9.29, -0.532, 15.93], [-2.726, -2.72, 15.998], [-8.008, -7.198, 16.116], [-6.509, -0.023, 17.198], [-7.004, 3.244, 17.257], [-5.5, -3.248, 17.1], [-4.068, -9.862, 17.131], [-4.792, -6.656, 17.322], [-4.24, -1.123, 17.502], [-4.956, 1.813, 17.522], [-3.452, -4.57, 17.6], [-9.604, -5.546, 17.516], [-10.348, -2.48, 17.512], [-1.899, -0.976, 17.937], [-6.505, -8.699, 17.921], [-8.86, 1.358, 17.878], [-7.264, -5.226, 17.935], [-8.049, -2.203, 17.93], [-5.649, -1.647, 19.451], [-6.418, 1.65, 19.53], [-4.896, -4.87, 19.568], [-7.179, 4.94, 19.512], [-4.058, -8.209, 19.547], [-1.515, 0.78, 19.544], [-6.108, -6.867, 19.454], [-8.435, 2.977, 19.586], [-6.928, -3.579, 19.652], [-7.701, -0.291, 19.379], [-3.904, 0.398, 19.592], [-8.505, -7.232, 19.37], [-3.106, -2.881, 19.572], [-9.256, -3.98, 19.694], [-2.371, -6.123, 19.305], [-1.921, -0.963, 21.128], [-6.514, -8.54, 21.117], [-8.809, 1.091, 21.104], [-7.275, -5.492, 21.141], [-8.12, -1.893, 21.1], [-4.198, -1.434, 21.459], [-4.991, 2.146, 21.451], [-3.458, -4.488, 21.526], [-9.597, -5.73, 21.542], [-10.378, -2.42, 21.53], [-4.052, -9.877, 21.829], [-4.728, -6.59, 21.906], [-7.226, 3.255, 21.855], [-5.748, -3.318, 21.822], [-6.188, -0.045, 21.777], [-3.329, 0.494, 23.076], [-7.759, -7.184, 23.268], [-2.358, -2.801, 23.148], [-8.621, -3.823, 23.064], [-9.645, -0.603, 23.12], [-1.089, -0.693, 23.464], [-5.697, -8.509, 23.474], [-8.058, 1.296, 23.451], [-6.528, -5.079, 23.476], [-7.317, -1.724, 23.412], [-10.356, -5.825, 23.906], [-3.428, -8.244, 23.952], [-5.771, 1.828, 23.749], [-4.255, -4.632, 23.867], [-4.939, -1.644, 23.821]]}, "structure_relaxed_in_r2scan": {"lattice_angstrom": [[-7.707, 5.45, 0.0], [-3.854, -10.9, 0.0], [-1.495, 7.505, 41.311]], "species": ["Pd", "Si", "Pd", "Pd", "Pd", "Pd", "Pd", "Pd", "Pd", "Pd", "Si", "Si", "Si", "Si", "Pd", "Pd", "Si", "Pd", "Pd", "Si", "Pd", "Pd", "Si", "Si", "Pd", "Pd", "Si", "Pd", "Pd", "Pd", "Pd", "Pd", "Ga", "Ga", "P", "P", "P", "Ga", "P", "Ga", "Ga", "P", "P", "P", "P", "P", "Ga", "Ga", "Ga", "P", "Ga", "Ga", "Ga", "Ga", "Ga", "Ga", "Ga", "P", "P", "P", "P", "P", "Ga", "P", "Ga", "P", "Ga", "P", "Ga", "P", "Ga", "P", "Ga", "P", "Ga", "P", "Ga", "P", "Ga", "P", "Ga", "P", "Ga", "P", "Ga", "P", "Ga", "P", "Ga", "P", "Ga", "P", "Ga", "P", "Ga", "P", "Ga", "P", "Ga", "P", "Ga", "P", "Ga", "P", "Ga", "P", "Ga", "P", "Ga", "P", "Ga", "P", "Ga", "P", "Ga", "P", "Ga", "P", "Ga", "P", "Ga", "P", "Ga", "P", "Ga", "P", "Ga", "P", "Ga", "P", "Ga", "P", "P", "P", "P", "P", "P", "Ga", "Ga", "Ga", "Ga", "Ga", "Ga", "Ga", "Ga", "Ga", "P", "P", "P", "Ga", "P", "P", "Ga", "P", "P", "P", "Ga", "Ga", "Ga", "P", "P", "Ga", "Pd", "Si", "Pd", "Pd", "Si", "Pd", "Pd", "Pd", "Pd", "Pd", "Pd", "Pd", "Si", "Si", "Pd", "Pd", "Pd", "Pd", "Pd", "Pd", "Si", "Si", "Si", "Si", "Si", "Pd", "Pd", "Pd", "Pd", "Pd", "Pd", "Pd", "Pd", "Pd", "Pd", "Si", "Si", "Si", "Si", "Si", "Pd", "Pd", "Pd", "Pd", "Pd", "Pd", "Pd", "Pd", "Pd", "Pd", "Si", "Si", "Si", "Si", "Si", "Pd", "Pd", "Pd", "Pd", "Pd", "Pd", "Pd", "Pd", "Pd", "Pd", "Si", "Si", "Si", "Si", "Si", "Pd", "Pd", "Pd", "Pd", "Pd", "Pd", "Pd", "Pd", "Pd", "Pd", "Si", "Si", "Si", "Si", "Si", "Pd", "Pd", "Pd", "Pd", "Pd"], "cartesian_positions_angstrom": [[-6.085, -4.471, -15.816], [-3.038, -7.225, -16.09], [-2.667, -1.985, -15.88], [-7.842, 2.213, -16.026], [-8.014, -6.419, -15.834], [-3.434, 1.331, -15.897], [-8.648, -3.16, -15.94], [-0.833, -0.006, -15.713], [-5.417, -7.583, -15.995], [-9.353, -0.02, -15.818], [-5.521, 2.554, -15.953], [-3.678, -4.099, -15.758], [-10.022, -5.092, -15.657], [-4.622, -0.688, -15.59], [-6.897, -1.115, -15.362], [-11.084, -3.3, -14.388], [-6.389, -6.238, -14.082], [-6.469, 3.851, -14.124], [-4.798, -2.642, -14.069], [-5.68, -9.248, -14.121], [-4.048, -5.895, -14.037], [-5.75, 1.063, -14.05], [-1.174, -1.737, -13.93], [-7.144, -3.08, -13.982], [-2.146, -3.813, -13.681], [-3.175, -0.27, -13.607], [-7.913, 0.394, -13.531], [-7.58, -8.129, -13.212], [-9.052, -1.742, -13.377], [-8.796, -4.75, -13.486], [-0.436, 0.262, -12.689], [-6.134, -4.621, -12.377], [-10.194, -3.354, -11.809], [-5.837, 2.422, -11.798], [-3.914, -6.751, -11.773], [-7.585, -0.939, -11.673], [-7.91, -6.24, -11.868], [-5.663, -2.28, -11.572], [-3.605, -1.279, -11.528], [-5.552, -8.468, -11.64], [-1.875, -2.871, -11.411], [-7.629, 3.879, -11.319], [-5.778, -4.028, -9.78], [-5.737, 1.356, -9.652], [-9.656, -4.07, -9.617], [-1.889, 1.347, -9.571], [-3.882, -5.492, -9.736], [-3.816, 0.02, -9.593], [-7.724, 0.058, -9.569], [-1.972, -4.157, -9.503], [-7.668, 5.403, -9.529], [-7.711, -5.398, -9.632], [-5.766, 2.729, -7.73], [-5.766, -2.724, -7.747], [-9.655, -2.684, -7.72], [-5.777, -8.159, -7.687], [-1.95, -2.738, -7.647], [-7.694, -1.375, -7.712], [-7.701, -6.8, -7.73], [-3.879, -6.789, -7.738], [-3.85, -1.363, -7.689], [-7.715, 4.045, -7.628], [-3.86, 0.003, -5.772], [-5.78, -4.084, -5.804], [-7.711, -5.441, -5.79], [-5.774, 1.368, -5.79], [0.002, 0.012, -5.758], [-1.926, -4.111, -5.747], [-3.861, -5.452, -5.79], [-5.786, -9.538, -5.773], [-7.693, -0.006, -5.785], [-9.638, -4.071, -5.795], [-5.781, -8.175, -3.854], [-3.854, -1.362, -3.854], [-5.781, -2.725, -3.854], [-7.708, -6.812, -3.854], [-9.634, -2.725, -3.854], [-7.708, 4.088, -3.854], [-1.927, -2.725, -3.854], [-3.854, -6.812, -3.854], [-5.781, 2.725, -3.854], [-7.708, -1.362, -3.854], [-3.854, -5.45, -1.927], [-5.781, -9.538, -1.927], [-3.854, 0.0, -1.927], [-5.781, -4.088, -1.927], [-7.708, 0.0, -1.927], [-9.634, -4.088, -1.927], [-3.854, -10.9, -1.927], [-1.927, -4.088, -1.927], [-7.708, -5.45, -1.927], [-5.781, 1.362, -1.927], [-1.927, -2.725, 0.0], [-3.854, -6.812, 0.0], [-5.781, -8.175, 0.0], [-3.854, -1.362, 0.0], [-5.781, 2.725, 0.0], [-7.708, -1.362, 0.0], [-9.634, -2.725, 0.0], [-7.708, 4.088, 0.0], [-5.781, -2.725, 0.0], [-7.708, -6.812, 0.0], [-3.854, -10.9, 1.927], [-1.927, -4.088, 1.927], [-3.854, -5.45, 1.927], [-5.781, -9.538, 1.927], [-7.708, -5.45, 1.927], [-5.781, 1.362, 1.927], [-7.708, 0.0, 1.927], [-9.634, -4.088, 1.927], [-3.854, 0.0, 1.927], [-5.781, -4.088, 1.927], [-9.634, -2.725, 3.854], [-7.708, 4.088, 3.854], [-1.927, -2.725, 3.854], [-3.854, -6.812, 3.854], [-5.781, -2.725, 3.854], [-7.708, -6.812, 3.854], [-5.781, 2.725, 3.854], [-7.708, -1.362, 3.854], [-5.781, -8.175, 3.854], [-3.854, -1.362, 3.854], [-7.709, -0.002, 5.78], [-9.639, -4.096, 5.765], [-3.858, -10.903, 5.785], [-1.927, -4.084, 5.772], [-3.876, 0.001, 5.776], [-5.782, -4.089, 5.792], [-7.71, -5.445, 5.779], [-5.793, 1.374, 5.805], [-3.847, -5.445, 5.768], [-5.787, -9.55, 5.762], [-3.83, -6.816, 7.681], [-3.887, -1.359, 7.699], [-7.717, -6.826, 7.692], [-7.719, 4.082, 7.72], [-7.717, -1.37, 7.706], [-5.778, -8.132, 7.635], [-1.947, -2.696, 7.676], [-9.62, -2.757, 7.693], [-5.805, -2.743, 7.74], [-5.793, 2.725, 7.76], [-3.888, 0.069, 9.574], [-3.846, -5.398, 9.562], [-7.791, 5.445, 9.634], [-7.716, 0.015, 9.611], [-1.956, 1.408, 9.52], [-1.923, -4.061, 9.578], [-9.594, -4.219, 9.593], [-7.634, -5.6, 9.697], [-5.794, -4.126, 9.678], [-5.819, 1.412, 9.722], [-9.573, -2.678, 11.307], [-3.835, -6.836, 11.4], [-3.991, -1.296, 11.469], [-7.617, -1.304, 11.561], [-2.045, -2.88, 11.595], [-5.826, -2.796, 11.64], [-5.556, -8.506, 11.614], [-0.715, -0.836, 11.824], [-7.795, -6.877, 11.766], [-5.816, 2.286, 11.99], [-10.037, -5.944, 12.089], [-4.658, 0.186, 13.268], [-7.028, 0.184, 13.353], [-3.501, 2.225, 13.36], [-3.056, -6.261, 13.5], [-4.563, -9.953, 13.458], [-7.675, 3.026, 13.508], [-5.416, -6.781, 13.612], [-2.602, -1.125, 13.574], [-8.714, -2.065, 13.62], [-1.969, -4.248, 13.654], [-7.89, -5.583, 13.665], [-9.851, -4.147, 13.701], [-3.999, -3.088, 13.87], [-6.262, -3.476, 14.072], [-5.688, 1.686, 15.163], [-5.057, -1.25, 15.148], [-3.416, -8.023, 15.159], [-10.418, -5.937, 15.168], [-4.174, -4.999, 15.282], [-5.782, -8.288, 15.479], [-8.015, 1.557, 15.52], [-1.113, -0.926, 15.596], [-6.474, -5.385, 15.634], [-7.288, -1.811, 15.613], [-3.082, 0.566, 15.756], [-8.589, -3.924, 15.833], [-9.311, -0.533, 15.929], [-2.747, -2.717, 16.002], [-8.001, -7.187, 16.069], [-6.491, -0.022, 17.217], [-6.969, 3.236, 17.263], [-5.467, -3.242, 17.153], [-4.038, -9.862, 17.168], [-4.776, -6.672, 17.331], [-4.233, -1.129, 17.511], [-4.952, 1.833, 17.515], [-3.438, -4.587, 17.589], [-9.579, -5.573, 17.516], [-10.34, -2.466, 17.509], [-1.9, -0.982, 17.945], [-6.506, -8.686, 17.913], [-8.85, 1.365, 17.876], [-7.248, -5.238, 17.946], [-8.046, -2.197, 17.933], [-5.634, -1.62, 19.473], [-6.396, 1.641, 19.544], [-4.873, -4.885, 19.57], [-7.163, 4.954, 19.521], [-4.023, -8.205, 19.567], [-1.5, 0.798, 19.53], [-6.088, -6.87, 19.47], [-8.405, 2.98, 19.568], [-6.896, -3.571, 19.632], [-7.69, -0.288, 19.387], [-3.88, 0.402, 19.584], [-8.49, -7.238, 19.394], [-3.09, -2.9, 19.602], [-9.227, -3.988, 19.69], [-2.35, -6.115, 19.286], [-1.906, -0.968, 21.101], [-6.52, -8.538, 21.124], [-8.8, 1.099, 21.101], [-7.284, -5.472, 21.149], [-8.126, -1.899, 21.106], [-4.184, -1.411, 21.469], [-4.975, 2.113, 21.47], [-3.447, -4.505, 21.529], [-9.608, -5.669, 21.56], [-10.364, -2.455, 21.56], [-4.081, -9.88, 21.861], [-4.708, -6.587, 21.879], [-7.182, 3.263, 21.837], [-5.718, -3.305, 21.802], [-6.19, -0.057, 21.797], [-3.286, 0.474, 23.093], [-7.769, -7.165, 23.281], [-2.373, -2.812, 23.119], [-8.626, -3.812, 23.123], [-9.65, -0.589, 23.123], [-1.073, -0.75, 23.436], [-5.714, -8.469, 23.453], [-8.051, 1.324, 23.439], [-6.547, -5.072, 23.483], [-7.326, -1.737, 23.413], [-10.371, -5.833, 23.923], [-3.45, -8.225, 23.961], [-5.756, 1.829, 23.759], [-4.275, -4.614, 23.866], [-4.942, -1.645, 23.833]]}}], "notes_on_the_results": {"notes": ["the search could add or remove atoms at the chemical potentials given, as if from a reservoir, and the interface energy includes what that gained; had the two crystals been their only source, with pure elements left over, the same cells would give 1.47 J/m², or less if those elements reacted in turn"]}, "run_times": ["structure search with the learned potential PET-MAD, 2 runs (237 to 252 atoms): 1,325 to 1,561 s each on 16 vCPUs (AMD EPYC).", "r²SCAN relaxation in our DFT code, 2 runs (237 to 252 atoms): 286 to 511 s each on 60 vCPUs (AMD EPYC, Intel Xeon).", "r²SCAN single point in our DFT code (237 atoms): 501 s on 60 vCPUs (AMD EPYC).", "r²SCAN single point in our DFT code (252 atoms): 280 s on 60 vCPUs (AMD EPYC)."]}